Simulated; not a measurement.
{"formula": "CaBi4S7", "space_group": "Cm", "property": "electric field gradients and quadrupole couplings", "method": {"name": "r²SCAN+rVV10", "program": "dft", "known_error": "In our tests on 74 crystals, 83 quadrupole couplings of various elements lay typically 10% from the measured ones, and within 25% four times in five, though small ones can be far off."}, "notes": ["The gradients are for atoms at rest. Vzz is the tensor's principal value of largest size. A coupling is the size of eQVzz/h, for the isotope's tabulated quadrupole moment Q (Stone, IAEA, INDC(NDS)-0833, 2021, and for Bi arXiv:2503.19488). A site's number counts its element's sites in the structure's order. The gradients are calculated with harder PAW data than usual, which can change the gradients at elements other than Bi by about a tenth.", "Spin–orbit coupling is left out, which can move the gradients at and beside Bi. In our tests it moved some heavy elements' by next to nothing, and Bi's in Bi₂Se₃ by over half.", "The remaining notes are on the crystal's structure and ground state.", "Without spin–orbit coupling, the gap in r²SCAN+rVV10 of a compound of Pb, Bi or Po can be far wider than the real one, as it is in PbTe and Bi₂Te₃.", "With spin–orbit coupling a gap in r²SCAN+rVV10 is usually too narrow, so it needn't be nearer the real one than the gap without."], "structure": {"cell": {"a": 13.419, "b": 3.987, "c": 11.855, "beta": 104.1}, "sites": [["Ca", "2a", 0, 0, 0], ["Bi", "2a", 0.1259, 0, 0.4453], ["Bi", "2a", 0.2505, 0, 0.8616], ["Bi", "2a", 0.425, 0, 0.5844], ["Bi", "2a", 0.767, 0, 0.1867], ["S", "2a", 0.0703, 0, 0.656], ["S", "2a", 0.1399, 0, 0.2152], ["S", "2a", 0.3804, 0, 0.072], ["S", "2a", 0.4801, 0, 0.3836], ["S", "2a", 0.6421, 0, 0.9705], ["S", "2a", 0.7868, 0, 0.4591], ["S", "2a", 0.8569, 0, 0.7868]], "relaxed_in": "r²SCAN+rVV10", "starting_structure": "a calculated one from the Alexandria database"}, "values": {"sites": {"Ca": {"Vzz_1e21_V_per_m2": -1.7, "asymmetry": 0.29, "isotope": "43Ca", "quadrupole_coupling_size_MHz": 1.68, "highest_NQR_line_MHz": 0.356}, "Bi1": {"Vzz_1e21_V_per_m2": -2.4, "asymmetry": 0.1, "Vzz_axis": "at 60° to its shortest bond (to S)", "isotope": "209Bi", "quadrupole_coupling_size_MHz": 24.5, "highest_NQR_line_MHz": 4.08}, "Bi2": {"Vzz_1e21_V_per_m2": -8.14, "asymmetry": 0.61, "Vzz_axis": "towards a neighbouring S", "isotope": "209Bi", "quadrupole_coupling_size_MHz": 83.0, "highest_NQR_line_MHz": 13.4}, "Bi3": {"Vzz_1e21_V_per_m2": -16.0, "asymmetry": 0.04, "Vzz_axis": "at 18° to its shortest bond (to S)", "isotope": "209Bi", "quadrupole_coupling_size_MHz": 163, "highest_NQR_line_MHz": 27.2}, "Bi4": {"Vzz_1e21_V_per_m2": -15.6, "asymmetry": 0.55, "Vzz_axis": "at 33° to its shortest bond (to S)", "isotope": "209Bi", "quadrupole_coupling_size_MHz": 159, "highest_NQR_line_MHz": 25.8}, "S1": {"Vzz_1e21_V_per_m2": -2.26, "asymmetry": 0.79, "isotope": "33S", "quadrupole_coupling_size_MHz": 3.79, "highest_NQR_line_MHz": 2.08}, "S2": {"Vzz_1e21_V_per_m2": -7.78, "asymmetry": 0.02, "isotope": "33S", "quadrupole_coupling_size_MHz": 13.0, "highest_NQR_line_MHz": 6.53}, "S3": {"Vzz_1e21_V_per_m2": 5.59, "asymmetry": 0.39, "isotope": "33S", "quadrupole_coupling_size_MHz": 9.39, "highest_NQR_line_MHz": 4.81}, "S4": {"Vzz_1e21_V_per_m2": 3.36, "asymmetry": 0.4, "isotope": "33S", "quadrupole_coupling_size_MHz": 5.64, "highest_NQR_line_MHz": 2.89}, "S5": {"Vzz_1e21_V_per_m2": 6.65, "asymmetry": 0.22, "isotope": "33S", "quadrupole_coupling_size_MHz": 11.2, "highest_NQR_line_MHz": 5.62}, "S6": {"Vzz_1e21_V_per_m2": -5.8, "asymmetry": 0.12, "isotope": "33S", "quadrupole_coupling_size_MHz": 9.73, "highest_NQR_line_MHz": 4.88}, "S7": {"Vzz_1e21_V_per_m2": -9.31, "asymmetry": 0.26, "isotope": "33S", "quadrupole_coupling_size_MHz": 15.6, "highest_NQR_line_MHz": 7.89}}}, "ground_state": {"method": "r²SCAN+rVV10", "program": "dft", "energy_above_hull_meV_per_atom": 24, "magnetic_order": "none"}, "notes_on_the_results": {"notes": ["By Löwdin's projections, Bi2's p orbital along the axis of Vzz holds 0.74 electrons, and the two across it 0.71 each on average; Bi3's p orbital along the axis of Vzz holds 0.76 electrons, and the two across it 0.71 each on average; Bi4's p orbital along the axis of Vzz holds 0.74 electrons, and the two across it 0.70 each on average. These counts move charge from anions to cations, so they compare only between sites with like neighbours, and to about 0.03 electron. In our tests an imbalance of under 0.2 electron followed the gradient poorly."]}, "run_times": {"this_property": ["r²SCAN+rVV10 single point with electric field gradients (12 atoms, 150 k-points, 800 eV cutoff): 54 s on 16 vCPUs (AMD EPYC).", "r²SCAN+rVV10 single point (12 atoms, 150 k-points): 25 s on 16 vCPUs (AMD EPYC).", "Together these used 21 vCPU-minutes."]}}